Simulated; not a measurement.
{"formula": "Ta4GaC2P", "space_group": "P-6m2", "property": "electric field gradients and quadrupole couplings", "method": {"name": "r²SCAN", "program": "dft", "known_error": "In our tests on 74 crystals, 83 quadrupole couplings of various elements lay typically 10% from the measured ones, and within 25% four times in five, though small ones can be far off."}, "notes": ["The gradients are for atoms at rest. Vzz is the tensor's principal value of largest size. A coupling is the size of eQVzz/h, for the isotope's tabulated quadrupole moment Q (Stone, IAEA, INDC(NDS)-0833, 2021). A site's number counts its element's sites in the structure's order.", "Spin–orbit coupling is left out, which can move the gradients at and beside Ta. In our tests it moved some heavy elements' by next to nothing, and Bi's in Bi₂Se₃ by over half."], "caution": "Some of these results are doubtful; see the notes after them.", "values": {"sites": {"Ta1": {"Vzz_1e21_V_per_m2": -1.97, "asymmetry": 0.0, "isotope": "181Ta", "quadrupole_coupling_size_MHz": 151, "highest_NQR_line_MHz": 32.4}, "Ta2": {"Vzz_1e21_V_per_m2": 5.11, "asymmetry": 0.0, "isotope": "181Ta", "quadrupole_coupling_size_MHz": 391, "highest_NQR_line_MHz": 83.9}, "Ga": {"Vzz_1e21_V_per_m2": -12.9, "asymmetry": 0.0, "Vzz_axis": "along c", "isotope": "69Ga", "quadrupole_coupling_size_MHz": 53.3, "highest_NQR_line_MHz": 26.7}, "C": {"Vzz_1e21_V_per_m2": 0.2, "asymmetry": 0.0}, "P": {"Vzz_1e21_V_per_m2": -0.3, "asymmetry": 0.0}}}, "structure": {"cell": {"a": 3.222, "c": 12.337}, "sites": [["Ta", "2g", 0, 0, 0.3594], ["Ta", "2h", "1/3", "2/3", 0.1695], ["Ga", "1a", 0, 0, 0], ["C", "2i", "2/3", "1/3", 0.2614], ["P", "1d", "1/3", "2/3", 0.5]], "relaxed_in": "r²SCAN", "starting_structure": "a calculated one from the Open Quantum Materials Database"}, "ground_state": {"method": "r²SCAN", "program": "dft", "energy_above_hull_meV_per_atom": 37, "magnetic_order": "none"}, "notes_on_the_results": {"notes": ["By Löwdin's projections, Ga's p orbital along the axis of Vzz holds 1.01 electrons, and the two across it 0.67 each on average. These counts move charge from anions to cations, so they compare only between sites with like neighbours, and to about 0.03 electron. In our tests such counts followed large changes of a gradient, but not always those of about 10%.", "At Ta1, Ta2, C and P, a coarser mesh of k-points may change the gradient by up to a quarter, or by 0.04 × 10²¹ V/m² where it is small."]}, "run_times": {"this_property": ["r²SCAN single point with electric field gradients (8 atoms, 4,375 k-points): 14 s on 16 vCPUs (AMD EPYC).", "r²SCAN single point with electric field gradients (8 atoms, 2,400 k-points): 29 s on 4 vCPUs (AMD EPYC).", "r²SCAN single point (8 atoms, 900 k-points): 22 s on 4 vCPUs (AMD EPYC).", "Together these used 7.1 vCPU-minutes."]}}